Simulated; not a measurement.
{"step": "SiH3SiH2SiH2* → SiH3SiH2* + SiH2*", "face": "NiSi(010)", "about": "Part of a network of reactions for the thermal atomic layer deposition of NiSi on itself. The slab was cut from the crystal at rev-vdW-DF2's lattice (a = 5.156, b = 3.364, c = 5.600 Å), and is 6.7 Å thick, with its lowest 40% of atoms held and Ni and Si outermost. In rev-vdW-DF2 its surface energy is 16% above that of the lowest face that was tried, (111), at chemical potentials midway between those of the film's equilibria with its two neighbouring solids. In rev-vdW-DF2's tests of this slab with Cl, CO and an adatom, a finer k-mesh than the energies' moved an energy of adsorption by up to 0.01 eV (0.9%), a wider cell (where the site was the same) by 0.05 eV (3.9%), and more held layers by 0.03 eV (2.3%), where the percentages are of those energies' mean size. Large adsorbates in the wide cell also shift the top atoms sideways, by up to 0.5 Å, which those tests don't cover. ", "method": "Plane-wave PAW DFT in our DFT code. rev-vdW-DF2 made the structures and vibrations, from starts that learned potentials proposed, and r²SCAN+rVV10, optB88-vdW and RPBE are single points on those structures. optB88-vdW is close kin to rev-vdW-DF2, so their agreement shows little, and RPBE has no dispersion, so it binds large fragments too weakly. A star marks what is adsorbed. Each fragment is alone in its cell on a clean face, where a film that grows is crowded and rough. Energies are electronic, with no zero-point energy unless they say so. The slab is Ni40Si40, with its lowest 32 atoms held, in a cell of 1.16 nm² by 25 Å, with a dipole correction. Its k-mesh is 2×2 shifted for structures and 3×3 shifted for energies, which are extrapolated from a Gaussian smearing of 0.2 eV. Each energy had a search for lower electronic states. rev-vdW-DF2's also tested for a magnet, and the other methods have spin only where it found one. Wavenumbers are with the slab held still, so by the reduced mass the stretch of a bond to one of its atoms is too low, by up to about half where that atom is much the lighter. Reactants and products are each at their lowest found, and apart, from runs that aren't among those timed here. Atoms count as bonded within 1.22 times the sum of their covalent radii plus 0.1 Å, and hollows of different stacking aren't told apart.", "search": "The learned potential PET-MAD began 18 scans and 40 guesses with the bonds half made, and refined the lowest, which it also tried at 24 other places. Another learned potential climbed from 32 copies of the lowest tops. A second search began from a low pose of SiH3SiH2SiH2* that DFT had relaxed, and DFT also tried pulling that apart. DFT tried 1 of the lowest paths, and a lower one may exist. Moves between sites and conformers are taken to be faster than the step. One calculator jumped between all these structures, which is the likely cause of any warning on its trajectory's energy.", "known_errors": ["Against 15 barriers of small molecules on Ru, Rh, Ir and NiAl, derived from measurements (three are those of functionals that match molecular beams, one of them RPBE), the mean absolute error was 0.41 eV (46% of the mean size) in rev-vdW-DF2, 0.50 (55%) in r²SCAN+rVV10, 0.35 (39%) in optB88-vdW and 0.16 (18%) in RPBE. On average rev-vdW-DF2 put the 7 from the gas 0.56 eV (77%) too low, the 5 splittings on the surface 0.29 eV (31%) too low and the 3 recombinations 0.28 eV (22%) too high. In rev-vdW-DF2, 29 differences between them of over 0.2 eV (0.87 on average) were 58% off, and 86% had the right sign. So rev-vdW-DF2 missed our pass mark (0.2 eV and 25%, with differences under 50% off and 85% right in sign). RPBE met it. Trends between faces are barely tested. No measured case had a halogen, a precursor or a large ligand, or was on Mo or a silicide.", "A random 162 steps were searched again on PET-MAD alone, about three times as hard and from another seed. In rev-vdW-DF2 its top was over 0.1 eV lower (about 14% of a typical barrier) in 24, and that much higher in 11. Only 10 of the lower ones were converged saddles that lead to the products, and those were at most 0.5 eV lower.", "As a test of the program alone, VASP made r²SCAN+rVV10 single points on the same structures for 1099 steps of smaller fragments without spin. Its barriers differed from our DFT code's by a mean 0.004 eV (0.6% of their mean size), and by at most 0.03."], "outcome": "The top is a saddle that was converged on DFT's forces, with a negative curvature along its mode. DFT relaxations from its two sides gave the structures before and after it. Those could stop at 0.05 eV/Å, so either may be a shelf and no true minimum.", "top_above_the_reactants_eV": {"rev-vdW-DF2": 0.71, "r²SCAN+rVV10": 0.69, "optB88-vdW": 0.81, "RPBE": 0.67, "range": "0.14 eV, 19% of their mean size (0.12 eV without RPBE)"}, "rates": {"about": "By transition-state theory, at kT/h over the highest in free energy of the top and the two sides, with no tunnelling, diffusion or count of equivalent paths. Where two fragments meet, a constant is per site, and is to be multiplied by both coverages. The adsorbate's atoms vibrate harmonically on a rigid slab, with imaginary modes and those under 50 cm⁻¹ raised to that, which understates the entropy of what is loosely bound.", "°C": [200, 300, 400], "forward": {"rev-vdW-DF2_zero_point_change_to_the_top_eV": -0.08, "rev-vdW-DF2_prefactor_over_the_top_at_300_°C_per_s": "7.2e+12", "log10_rate_constant_per_s": {"rev-vdW-DF2": [6.0, 7.3, 8.1], "r²SCAN+rVV10": [6.3, 7.5, 8.3], "optB88-vdW": [5.1, 6.5, 7.5], "RPBE": [6.5, 7.7, 8.5], "range": [1.4, 1.2, 1.0], "range_without_RPBE": [1.2, 1.0, 0.8]}}, "backward": {"rev-vdW-DF2_zero_point_change_to_the_top_eV": -0.06, "rev-vdW-DF2_prefactor_over_the_top_at_300_°C_per_s": "2.4e+13", "log10_rate_constant_per_s": {"rev-vdW-DF2": [-0.9, 1.6, 3.4], "r²SCAN+rVV10": [-4.1, -1.0, 1.2], "optB88-vdW": [-0.6, 1.9, 3.6], "RPBE": [-0.5, 2.0, 3.7], "range": [3.6, 3.0, 2.5], "range_without_RPBE": [3.5, 2.9, 2.4]}}}, "in_rev-vdW-DF2": {"apart": {"SiH3SiH2SiH2*": "Si to 1 Si; Si to 2 Ni (×2); H to 1 Ni (×2)", "SiH2*": "Si to 1 Ni and 2 Si; H to 1 Ni", "SiH3SiH2*": "Si to 1 Ni and 2 Si; H to 1 Si; Si to 2 Ni; H to 1 Ni"}, "along_the_path": {"before": {"eV_against_the_top_on_the_structures_mesh": -0.23, "parting_Si1–Si4_Å": 2.38, "bonded": "Si to 1 Ni and 1 Si; H to 1 Ni (×3); Si to 2 Ni and 1 Si"}, "top": {"eV_against_the_top_on_the_structures_mesh": 0.0, "parting_Si1–Si4_Å": 2.58, "bonded": "Si to 1 Ni and 2 Si; H to 1 Ni (×3); Si to 1 Si; Si to 2 Ni and 1 Si"}, "after": {"eV_against_the_top_on_the_structures_mesh": -0.85, "parting_Si1–Si4_Å": 3.78, "bonded": "Si to 1 Ni and 2 Si; H to 1 Ni (×3); Si to 1 Si; Si to 2 Ni and 1 Si"}}, "at_the_top": {"bonds_to_the_slab_Å": {"Si1–Si(s)": [2.37, 2.7], "Si1–Ni(s)": [2.43], "H3–Ni(s)": [1.62], "Si4–Si(s)": [2.63], "Si7–Ni(s)": [2.31, 2.45], "Si7–Si(s)": [2.79], "H9–Ni(s)": [1.63], "H10–Ni(s)": [1.6]}, "own_bonds_Å": {"Si1–H2": 1.5, "Si1–H3": 1.65, "Si1–Si4": 2.58, "Si4–H5": 1.52, "Si4–H6": 1.5, "Si4–Si7": 2.37, "Si7–H8": 1.5, "Si7–H9": 1.67, "Si7–H10": 1.71}, "bader_charge_e": -0.06, "bader_charges_e": {"Si1": 1.11, "Si4": 1.23, "Si7": 1.5}, "work_function_eV": {"clean": 5.01, "with_it": 4.8}, "d_band_centre_of_the_bonded_atoms_when_clean_eV": -1.77, "largest_move_of_a_slab_atom_Å": 0.21, "wavenumbers_cm-1": "183i 97 113 160 179 207 247 268 329 375 399 442 479 531 546 559 614 665 678 883 1018 1235 1273 1397 1426 1507 1989 2087 2100 2112", "structure_Å": "Si1 0.00 0.00 1.58; H2 0.30 -0.85 2.78; H3 -1.65 -0.02 1.62; Si4 -0.22 2.38 2.56; H5 -0.58 1.60 3.81; H6 1.02 3.14 2.92; Si7 -2.20 3.57 2.06; H8 -3.16 4.05 3.10; H9 -3.07 2.23 1.61; H10 -1.53 5.08 1.60; Si(s) 1.69 0.50 0.00; Si(s) -0.35 -2.17 0.03; Ni(s) -1.84 -0.38 0.05; Si(s) -0.38 3.03 0.02; Ni(s) -2.68 2.29 0.03; Ni(s) -1.96 4.77 0.10"}}, "run_times": ["a search for a fragment's poses with the learned potential PET-MAD (90 atoms): 491 s on 16 vCPUs (AMD EPYC).", "a search for a step's saddles with the learned potential PET-MAD, 2 runs (90 atoms): 927 to 1,265 s each on 16 vCPUs (AMD EPYC, Intel Xeon).", "rev-vdW-DF2 search for a saddle and its ends in our DFT code, with the learned potential PET-MAD choosing the steps, 3 runs (90 atoms): 376 to 1,671 s each on 16 vCPUs (AMD EPYC).", "rev-vdW-DF2 relaxation of a slab in our DFT code (80 atoms): 40 s on 16 vCPUs (Intel Xeon).", "rev-vdW-DF2 single point on a slab in our DFT code, with a search for lower electronic states, 3 runs (80 to 90 atoms): 38 to 545 s each on 16 vCPUs (AMD EPYC, Intel Xeon).", "r²SCAN+rVV10 single point on a slab in our DFT code, with a search for lower electronic states, 2 runs (80 to 90 atoms): 191 to 477 s each on 16 vCPUs (AMD EPYC, Intel Xeon).", "optB88-vdW single point on a slab in our DFT code, with a search for lower electronic states, 2 runs (80 to 90 atoms): 35 to 82 s each on 16 vCPUs (AMD EPYC).", "RPBE single point on a slab in our DFT code, with a search for lower electronic states, 2 runs (80 to 90 atoms): 28 to 31 s each on 16 vCPUs (AMD EPYC).", "searches for saddles and their ends with a learned potential, and not DFT (90 atoms): 25 s on one shared H100.", "rev-vdW-DF2 force constants of an adsorbate by finite differences in our DFT code, 2 runs (90 atoms): 514 to 799 s each on 16 vCPUs (AMD EPYC, Intel Xeon)."]}